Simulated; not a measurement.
{"formula": "AlGeTe3", "space_group": "P-31m", "property": "infrared spectrum", "method": {"name": "r²SCAN+rVV10, from the harmonic vibrations at Γ and the Born charges, with the response to a field in r²SCAN", "program": "dft", "known_error": "In our tests of r²SCAN on 200 measured infrared and Raman lines of 41 crystals, half of the frequencies were within 1.6% and nine in ten within 7%, soft ones worst, but no intensity was compared with a measurement."}, "notes": ["By symmetry, the optical modes are 3A1g + 5Eg, seen in Raman spectra alone; 3A2u + 4Eu, seen in infrared spectra alone; and A1u + 2A2g, seen in neither.", "Only a few kinds of bond are examined in naming a mode's motion, so it may also stretch others.", "The lines are at their harmonic, transverse frequencies. Stability away from Γ wasn't calculated. Intensities are areas, averaged over directions and for a mole of the formula as it's written. A relative one has the largest as 100, and is null where symmetry forbids the line. Brackets give the direction of the field that is absorbed. Only the main shares of the kinetic energy are given.", "The values leave out spin–orbit coupling.", "The remaining notes are on the crystal's structure and ground state.", "The gap in r²SCAN+rVV10 is typically 20 to 30% too narrow, by our tests.", "With spin–orbit coupling a gap in r²SCAN+rVV10 is usually too narrow, so it needn't be nearer the real one than the gap without."], "values": {"infrared_active_lines": 7, "strongest_line_cm-1": 204, "its_intensity_km_per_mol": 1156, "total_intensity_km_per_mol": 1373, "highest_polar_longitudinal_frequency_cm-1": 301, "lines": [{"frequency_cm-1": 61, "symmetry": "A2u (∥ c)", "relative_intensity": 0, "raman_active": false, "kinetic_energy": "Ge 57%, Te 38%"}, {"frequency_cm-1": 65, "symmetry": "A2g", "relative_intensity": null, "raman_active": false, "kinetic_energy": "Te 90%"}, {"frequency_cm-1": 67, "symmetry": "Eg", "relative_intensity": null, "raman_active": true, "kinetic_energy": "Te 86%"}, {"frequency_cm-1": 81, "symmetry": "Eu (⊥ c)", "relative_intensity": 0, "raman_active": false, "kinetic_energy": "Te 95%"}, {"frequency_cm-1": 93, "symmetry": "Eg", "relative_intensity": null, "raman_active": true, "kinetic_energy": "Te 92%"}, {"frequency_cm-1": 100, "symmetry": "Eu (⊥ c)", "relative_intensity": 0, "raman_active": false, "kinetic_energy": "Te 88%"}, {"frequency_cm-1": 104, "symmetry": "A1u", "relative_intensity": null, "raman_active": false, "kinetic_energy": "Te 100%"}, {"frequency_cm-1": 109, "symmetry": "Eg", "relative_intensity": null, "raman_active": true, "kinetic_energy": "Te 88%"}, {"frequency_cm-1": 113, "symmetry": "A1g", "relative_intensity": null, "raman_active": true, "kinetic_energy": "Te 100%"}, {"frequency_cm-1": 143, "symmetry": "A1g", "relative_intensity": null, "raman_active": true, "kinetic_energy": "Te 97%"}, {"frequency_cm-1": 155, "symmetry": "A2u (∥ c)", "relative_intensity": 0, "raman_active": false, "kinetic_energy": "Te 72%, Ge 24%"}, {"frequency_cm-1": 204, "symmetry": "Eu (⊥ c)", "relative_intensity": 100, "raman_active": false, "kinetic_energy": "Al 91%"}, {"frequency_cm-1": 204, "symmetry": "A2g", "relative_intensity": null, "raman_active": false, "kinetic_energy": "Al 90%"}, {"frequency_cm-1": 213, "symmetry": "Eg", "relative_intensity": null, "raman_active": true, "kinetic_energy": "Al 64%, Ge 22%"}, {"frequency_cm-1": 241, "symmetry": "Eu (⊥ c)", "relative_intensity": 11, "raman_active": false, "kinetic_energy": "Ge 71%, Te 29%"}, {"frequency_cm-1": 246, "symmetry": "Eg", "relative_intensity": null, "raman_active": true, "kinetic_energy": "Ge 50%, Al 32%, Te 19%"}, {"frequency_cm-1": 293, "symmetry": "A1g", "relative_intensity": null, "raman_active": true, "kinetic_energy": "Ge 97%", "motion": "stretches Ge–Ge"}, {"frequency_cm-1": 293, "symmetry": "A2u (∥ c)", "relative_intensity": 7, "raman_active": false, "kinetic_energy": "Al 86%"}]}, "structure": {"cell": {"a": 6.935, "c": 7.166}, "sites": [["Al", "2c", "1/3", "2/3", 0], ["Ge", "2e", 0, 0, 0.1662], ["Te", "6k", 0.3623, 0, 0.2469]], "relaxed_in": "r²SCAN+rVV10", "starting_structure": "a calculated one, made by putting other elements into a structure from the Materials Project or the Crystallography Open Database and relaxing it with the learned potential PET-OMat"}, "ground_state": {"method": "r²SCAN+rVV10", "program": "dft", "energy_above_hull_meV_per_atom": 0, "magnetic_order": "none"}, "notes_on_the_results": {"notes": ["The Born charges, as means over directions and each element's atoms, are 2.94 for Al, 1.57 for Ge and −1.50 for Te. A line's dipole needn't follow from the mean Born charges, since their principal values run from 1.45 to 3.69 for Al, from 0.39 to 2.16 for Ge and from −2.02 to −0.59 for Te."]}, "run_times": {"this_property": ["r²SCAN+rVV10 finite-difference Γ-point phonons with their ground state (10 atoms, 96 k-points): 4.0 min on 4 vCPUs (Intel Xeon Platinum 8488C).", "r²SCAN DFPT permittivity and Born charges with their ground state (10 atoms, 96 k-points, 375-point k-mesh for the density and further k-points of its own for the field's response): 4.2 min on 4 vCPUs (Intel Xeon 6975P-C).", "Together these used 33 vCPU-minutes."]}}